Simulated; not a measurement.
{"formula": "C16H26N2S2", "space_group": "P-1", "property": "electric field gradients and quadrupole couplings", "method": {"name": "r²SCAN+rVV10", "program": "dft", "known_error": "In our tests on 74 crystals, 83 quadrupole couplings of various elements lay typically 10% from the measured ones, and within 25% four times in five, though small ones can be far off."}, "notes": ["The gradients are for atoms at rest. Vzz is the tensor's principal value of largest size. A coupling is the size of eQVzz/h, for the isotope's tabulated quadrupole moment Q (Stone, IAEA, INDC(NDS)-0833, 2021). A site's number counts its element's sites in the structure's order.", "Our tests had no ²H, and no ¹⁴N in a molecule. Where water or a CH₃, NH₃ or NH₄ group turns, a measured coupling is an average, and can be far smaller.", "The remaining notes are on the crystal's structure and ground state.", "In a crystal of molecules, the gap in r²SCAN+rVV10 was typically 35 to 45% narrower than by G₀W₀ in our tests."], "caution": "Some of these results are doubtful; see the notes after them.", "structure": {"cell": {"a": 5.613, "b": 8.469, "c": 8.818, "alpha": 94.13, "beta": 96.01, "gamma": 102.75}, "sites": [["C", "2i", 0.0006, 0.0041, 0.2893], ["C", "2i", 0.0842, 0.4742, 0.7475], ["C", "2i", 0.1559, 0.1431, 0.2162], ["C", "2i", 0.2787, 0.6371, 0.1364], ["C", "2i", 0.2885, 0.4438, 0.3228], ["C", "2i", 0.2867, 0.2821, 0.3309], ["C", "2i", 0.3385, 0.0825, 0.1226], ["C", "2i", 0.4429, 0.5431, 0.4493], ["H", "2i", 0.0531, 0.3784, 0.6514], ["H", "2i", 0.0339, 0.1946, 0.139], ["H", "2i", 0.1007, 0.092, 0.7983], ["H", "2i", 0.1163, 0.9494, 0.3675], ["H", "2i", 0.1315, 0.9532, 0.6453], ["H", "2i", 0.1898, 0.4371, 0.8442], ["H", "2i", 0.192, 0.5863, 0.7125], ["H", "2i", 0.1616, 0.6595, 0.037], ["H", "2i", 0.2427, -0.0158, 0.0357], ["H", "2i", 0.3313, 0.7491, 0.2156], ["H", "2i", 0.4456, 0.6105, 0.0983], ["H", "2i", 0.442, 0.1806, 0.0653], ["H", "2i", 0.4706, 0.0358, 0.1965], ["N", "2i", 0.1448, 0.4973, 0.2036], ["S", "2i", 0.4725, 0.2513, 0.4918]], "relaxed_in": "r²SCAN+rVV10", "starting_structure": "a measured one from the Crystallography Open Database"}, "values": {"sites": {"C1": {"Vzz_1e21_V_per_m2": 0.61, "asymmetry": 0.3}, "C2": {"Vzz_1e21_V_per_m2": 2.52, "asymmetry": 0.13}, "C3": {"Vzz_1e21_V_per_m2": -0.89, "asymmetry": 0.82}, "C4": {"Vzz_1e21_V_per_m2": 2.33, "asymmetry": 0.18}, "C5": {"Vzz_1e21_V_per_m2": -1.33, "asymmetry": 0.36}, "C6": {"Vzz_1e21_V_per_m2": -2.13, "asymmetry": 0.62}, "C7": {"Vzz_1e21_V_per_m2": 0.59, "asymmetry": 0.1}, "C8": {"Vzz_1e21_V_per_m2": -1.69, "asymmetry": 0.77}, "H1": {"Vzz_1e21_V_per_m2": 2.61, "asymmetry": 0.07, "isotope": "2H", "quadrupole_coupling_size_MHz": 0.18, "highest_NQR_line_MHz": 0.138}, "H2": {"Vzz_1e21_V_per_m2": 2.68, "asymmetry": 0.01, "isotope": "2H", "quadrupole_coupling_size_MHz": 0.185, "highest_NQR_line_MHz": 0.139}, "H3": {"Vzz_1e21_V_per_m2": 2.8, "asymmetry": 0.02, "isotope": "2H", "quadrupole_coupling_size_MHz": 0.193, "highest_NQR_line_MHz": 0.146}, "H4": {"Vzz_1e21_V_per_m2": 2.78, "asymmetry": 0.03, "isotope": "2H", "quadrupole_coupling_size_MHz": 0.192, "highest_NQR_line_MHz": 0.145}, "H5": {"Vzz_1e21_V_per_m2": 2.8, "asymmetry": 0.02, "isotope": "2H", "quadrupole_coupling_size_MHz": 0.194, "highest_NQR_line_MHz": 0.146}, "H6": {"Vzz_1e21_V_per_m2": 2.78, "asymmetry": 0.06, "isotope": "2H", "quadrupole_coupling_size_MHz": 0.192, "highest_NQR_line_MHz": 0.147}, "H7": {"Vzz_1e21_V_per_m2": 2.75, "asymmetry": 0.07, "isotope": "2H", "quadrupole_coupling_size_MHz": 0.19, "highest_NQR_line_MHz": 0.146}, "H8": {"Vzz_1e21_V_per_m2": 2.69, "asymmetry": 0.06, "isotope": "2H", "quadrupole_coupling_size_MHz": 0.186, "highest_NQR_line_MHz": 0.142}, "H9": {"Vzz_1e21_V_per_m2": 2.82, "asymmetry": 0.02, "isotope": "2H", "quadrupole_coupling_size_MHz": 0.195, "highest_NQR_line_MHz": 0.147}, "H10": {"Vzz_1e21_V_per_m2": 2.63, "asymmetry": 0.07, "isotope": "2H", "quadrupole_coupling_size_MHz": 0.182, "highest_NQR_line_MHz": 0.14}, "H11": {"Vzz_1e21_V_per_m2": 2.8, "asymmetry": 0.06, "isotope": "2H", "quadrupole_coupling_size_MHz": 0.194, "highest_NQR_line_MHz": 0.148}, "H12": {"Vzz_1e21_V_per_m2": 2.83, "asymmetry": 0.02, "isotope": "2H", "quadrupole_coupling_size_MHz": 0.195, "highest_NQR_line_MHz": 0.148}, "H13": {"Vzz_1e21_V_per_m2": 2.78, "asymmetry": 0.03, "isotope": "2H", "quadrupole_coupling_size_MHz": 0.192, "highest_NQR_line_MHz": 0.145}, "N": {"Vzz_1e21_V_per_m2": -12.3, "asymmetry": 0.04, "Vzz_axis": "at 74° to its shortest bond (to C)", "isotope": "14N", "quadrupole_coupling_size_MHz": 6.1, "highest_NQR_line_MHz": 4.63}, "S": {"Vzz_1e21_V_per_m2": 17.7, "asymmetry": 0.81, "isotope": "33S", "quadrupole_coupling_size_MHz": 29.7, "highest_NQR_line_MHz": 16.4}}}, "ground_state": {"method": "r²SCAN+rVV10", "program": "dft", "energy_above_hull_meV_per_atom": 138, "magnetic_order": "none"}, "notes_on_the_results": {"notes": ["By Löwdin's projections, N's p orbital along the axis of Vzz holds 1.71 electrons, and the two across it 1.12 each on average. These counts move charge from anions to cations, so they compare only between sites with like neighbours, and to about 0.03 electron. In our tests such counts followed large changes of a gradient, but not always those of about 10%.", "Where the asymmetry is near 1, Vzz's sign and axis say little.", "The remaining notes are on the crystal's structure and ground state.", "Its volume ends 9% smaller than in the measured structure from which it began. The calculation leaves out thermal and zero-point expansion."]}, "run_times": {"this_property": ["r²SCAN+rVV10 single point with electric field gradients (46 atoms, 112 k-points): 12 s on 16 vCPUs (AMD EPYC).", "r²SCAN+rVV10 single point (46 atoms, 112 k-points): 19 s on 16 vCPUs (AMD EPYC).", "Together these used 8.3 vCPU-minutes."]}}